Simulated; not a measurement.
{"series": "Core levels of the products of the adsorption of XeF2 on Si₀.₅Ge₀.₅(100)", "what_changes": "how the surface is ended", "about": "These values are gathered from the members' own records, and the series may have further members that aren't given here. A pair of members is compared in the methods that have both. The methods disagree on it if two put it in opposite orders, each by more than any stated margin, and it's otherwise too close to tell if one is within that margin. Signs are counted likewise. A percentage is null where the mean size is within the margin. Agreement between methods doesn't show that they're right.", "quantities": [{"quantity": "F 1s binding energy from the clean face's vacuum level, in eV", "methods_and_checks": ["Plane-wave PAW DFT in VASP 6.6.1, as the difference of total energies with and without a core hole, corrected on a surface for the hole's periodic images. Each functional takes the same structure, which r²SCAN+rVV10 in our DFT code relaxed, mostly from a learned potential's proposal. Each element's binding energies are tied to one measured line, so the functionals' agreement on their size shows little, and it's their changes between members that test them. The runs have a frozen core, and on our test molecules r²SCAN's 2p shifts of Al, Si, P and S were on average 6 to 7% larger than all-electron PySCF's, by up to 0.6 eV, and some metals' were off by as large a share or more. A small shift whose initial- and final-state parts nearly cancel can be off by a larger one. A member with unlike atoms of an element gives the sort that its note names. Unless the quantity names an element, that atom can be of another element from one member to the next, as the one that binds comes first. Outside metals each face has its own zero, its vacuum level, so a change of binding energy between faces includes that of their potentials, and spectra wouldn't show it as it stands. Members can differ in their site and coverage, and their own records have the known errors."], "members": [{"member": "bare Si₀.₅Ge₀.₅(100), with buckled dimers (p(2×2))", "note": "1s of F, bonded to Si of the surface; the mean of 1 at 690.06 and 1 at 690.39 in r²SCAN; its sort is unchecked against measurements", "r²SCAN": 690.23, "HSE06": 690.1, "PBEsol": 690.15}, {"member": "Si₀.₅Ge₀.₅(100)-(2×1), with one Cl on each dimer atom", "note": "1s of F, bonded to Si and Ge of the surface; its sort is unchecked against measurements", "r²SCAN": 691.91, "HSE06": 691.85, "PBEsol": 691.73}, {"member": "Si₀.₅Ge₀.₅(100)-(2×1), with one H on each dimer atom", "note": "1s of F, bonded to Ge of the surface; its sort is unchecked against measurements", "r²SCAN": 688.87, "HSE06": 688.77, "PBEsol": 688.87}, {"member": "Si₀.₅Ge₀.₅(100), with OH on each dimer's Si and H on its Ge, on alternate sides of the row", "note": "1s of F, bonded to Ge of the surface; its sort is unchecked against measurements", "r²SCAN": 688.94, "HSE06": 688.87, "PBEsol": 688.93}], "agreement": {"margin": 0.1, "all methods": {"on_each_member's_sign": {"agree": 4, "disagree": 0}, "on_each_pair's_order": {"agree": 5, "disagree": 0, "too_close_to_tell": 1}}, "HSE06 against r²SCAN": {"on_each_member's_sign": {"agree": 4, "disagree": 0}, "on_each_pair's_order": {"agree": 5, "disagree": 0, "too_close_to_tell": 1}, "mean_difference": -0.09, "mean_absolute_difference_as_percent_of_the_mean_size": 0.0, "mean_absolute_difference_in_changes_between_members_as_percent_of_their_mean_size": 2.3}, "PBEsol against r²SCAN": {"on_each_member's_sign": {"agree": 4, "disagree": 0}, "on_each_pair's_order": {"agree": 5, "disagree": 0, "too_close_to_tell": 1}, "mean_difference": -0.0675, "mean_absolute_difference_as_percent_of_the_mean_size": 0.0, "mean_absolute_difference_in_changes_between_members_as_percent_of_their_mean_size": 5.9}}}, {"quantity": "shift from free XeF2's F bonded to Xe, in eV", "methods_and_checks": ["Plane-wave PAW DFT in VASP 6.6.1, as the difference of total energies with and without a core hole, corrected on a surface for the hole's periodic images. Each functional takes the same structure, which r²SCAN+rVV10 in our DFT code relaxed, mostly from a learned potential's proposal. Each element's binding energies are tied to one measured line, so the functionals' agreement on their size shows little, and it's their changes between members that test them. The runs have a frozen core, and on our test molecules r²SCAN's 2p shifts of Al, Si, P and S were on average 6 to 7% larger than all-electron PySCF's, by up to 0.6 eV, and some metals' were off by as large a share or more. A small shift whose initial- and final-state parts nearly cancel can be off by a larger one. A member with unlike atoms of an element gives the sort that its note names. Unless the quantity names an element, that atom can be of another element from one member to the next, as the one that binds comes first. Outside metals each face has its own zero, its vacuum level, so a change of binding energy between faces includes that of their potentials, and spectra wouldn't show it as it stands. Members can differ in their site and coverage, and their own records have the known errors."], "members": [{"member": "bare Si₀.₅Ge₀.₅(100), with buckled dimers (p(2×2))", "note": "1s of F, bonded to Si of the surface; the mean of 1 at -1.28 and 1 at -0.95 in r²SCAN; counted from free XeF2's F bonded to Xe; its sort is unchecked against measurements", "r²SCAN": -1.12, "HSE06": -1.12, "PBEsol": -1.31}, {"member": "Si₀.₅Ge₀.₅(100)-(2×1), with one Cl on each dimer atom", "note": "1s of F, bonded to Si and Ge of the surface; counted from free XeF2's F bonded to Xe; its sort is unchecked against measurements", "r²SCAN": 0.57, "HSE06": 0.63, "PBEsol": 0.27}, {"member": "Si₀.₅Ge₀.₅(100)-(2×1), with one H on each dimer atom", "note": "1s of F, bonded to Ge of the surface; counted from free XeF2's F bonded to Xe; its sort is unchecked against measurements", "r²SCAN": -2.47, "HSE06": -2.45, "PBEsol": -2.6}, {"member": "Si₀.₅Ge₀.₅(100), with OH on each dimer's Si and H on its Ge, on alternate sides of the row", "note": "1s of F, bonded to Ge of the surface; counted from free XeF2's F bonded to Xe; its sort is unchecked against measurements", "r²SCAN": -2.4, "HSE06": -2.35, "PBEsol": -2.53}], "agreement": {"margin": 0.1, "all methods": {"on_each_member's_sign": {"agree": 4, "disagree": 0}, "on_each_pair's_order": {"agree": 5, "disagree": 0, "too_close_to_tell": 1}}, "HSE06 against r²SCAN": {"on_each_member's_sign": {"agree": 4, "disagree": 0}, "on_each_pair's_order": {"agree": 5, "disagree": 0, "too_close_to_tell": 1}, "mean_difference": 0.0325, "mean_absolute_difference_as_percent_of_the_mean_size": 2.0, "mean_absolute_difference_in_changes_between_members_as_percent_of_their_mean_size": 2.0}, "PBEsol against r²SCAN": {"on_each_member's_sign": {"agree": 4, "disagree": 0}, "on_each_pair's_order": {"agree": 5, "disagree": 0, "too_close_to_tell": 1}, "mean_difference": -0.187, "mean_absolute_difference_as_percent_of_the_mean_size": 11.4, "mean_absolute_difference_in_changes_between_members_as_percent_of_their_mean_size": 5.5}}}, {"quantity": "Xe 3d5/2 binding energy from the clean face's vacuum level, in eV", "methods_and_checks": ["Plane-wave PAW DFT in VASP 6.6.1, as the difference of total energies with and without a core hole, corrected on a surface for the hole's periodic images. Each functional takes the same structure, which r²SCAN+rVV10 in our DFT code relaxed, mostly from a learned potential's proposal. Each element's binding energies are tied to one measured line, so the functionals' agreement on their size shows little, and it's their changes between members that test them. The runs have a frozen core, and on our test molecules r²SCAN's 2p shifts of Al, Si, P and S were on average 6 to 7% larger than all-electron PySCF's, by up to 0.6 eV, and some metals' were off by as large a share or more. A small shift whose initial- and final-state parts nearly cancel can be off by a larger one. A member with unlike atoms of an element gives the sort that its note names. Unless the quantity names an element, that atom can be of another element from one member to the next, as the one that binds comes first. Outside metals each face has its own zero, its vacuum level, so a change of binding energy between faces includes that of their potentials, and spectra wouldn't show it as it stands. Members can differ in their site and coverage, and their own records have the known errors."], "members": [{"member": "bare Si₀.₅Ge₀.₅(100), with buckled dimers (p(2×2))", "note": "3d5/2 of Xe (which has no bond to the surface); its sort is unchecked against measurements", "r²SCAN": 675.27, "HSE06": 675.26, "PBEsol": 675.15}, {"member": "Si₀.₅Ge₀.₅(100)-(2×1), with one Cl on each dimer atom", "note": "3d5/2 of Xe (which has no bond to the surface); its sort is unchecked against measurements", "r²SCAN": 675.38, "HSE06": 675.37, "PBEsol": 675.33}, {"member": "Si₀.₅Ge₀.₅(100)-(2×1), with one H on each dimer atom", "note": "3d5/2 of Xe (which has no bond to the surface); its sort is unchecked against measurements", "r²SCAN": 675.06, "HSE06": 675.04, "PBEsol": 675.03}, {"member": "Si₀.₅Ge₀.₅(100), with OH on each dimer's Si and H on its Ge, on alternate sides of the row", "note": "3d5/2 of Xe (which has no bond to the surface); its sort is unchecked against measurements", "r²SCAN": 675.35, "HSE06": 675.34, "PBEsol": 675.32}], "agreement": {"margin": 0.1, "all methods": {"on_each_member's_sign": {"agree": 4, "disagree": 0}, "on_each_pair's_order": {"agree": 4, "disagree": 0, "too_close_to_tell": 2}}, "HSE06 against r²SCAN": {"on_each_member's_sign": {"agree": 4, "disagree": 0}, "on_each_pair's_order": {"agree": 4, "disagree": 0, "too_close_to_tell": 2}, "mean_difference": -0.0125, "mean_absolute_difference_as_percent_of_the_mean_size": 0.0, "mean_absolute_difference_in_changes_between_members_as_percent_of_their_mean_size": 2.9}, "PBEsol against r²SCAN": {"on_each_member's_sign": {"agree": 4, "disagree": 0}, "on_each_pair's_order": {"agree": 4, "disagree": 0, "too_close_to_tell": 2}, "mean_difference": -0.0575, "mean_absolute_difference_as_percent_of_the_mean_size": 0.0, "mean_absolute_difference_in_changes_between_members_as_percent_of_their_mean_size": 27.9}}}, {"quantity": "shift from free XeF2's Xe bonded to 2 F, in eV", "methods_and_checks": ["Plane-wave PAW DFT in VASP 6.6.1, as the difference of total energies with and without a core hole, corrected on a surface for the hole's periodic images. Each functional takes the same structure, which r²SCAN+rVV10 in our DFT code relaxed, mostly from a learned potential's proposal. Each element's binding energies are tied to one measured line, so the functionals' agreement on their size shows little, and it's their changes between members that test them. The runs have a frozen core, and on our test molecules r²SCAN's 2p shifts of Al, Si, P and S were on average 6 to 7% larger than all-electron PySCF's, by up to 0.6 eV, and some metals' were off by as large a share or more. A small shift whose initial- and final-state parts nearly cancel can be off by a larger one. A member with unlike atoms of an element gives the sort that its note names. Unless the quantity names an element, that atom can be of another element from one member to the next, as the one that binds comes first. Outside metals each face has its own zero, its vacuum level, so a change of binding energy between faces includes that of their potentials, and spectra wouldn't show it as it stands. Members can differ in their site and coverage, and their own records have the known errors."], "members": [{"member": "bare Si₀.₅Ge₀.₅(100), with buckled dimers (p(2×2))", "note": "3d5/2 of Xe (which has no bond to the surface); counted from free XeF2's Xe bonded to 2 F; its sort is unchecked against measurements", "r²SCAN": -4.35, "HSE06": -4.57, "PBEsol": -4.33}, {"member": "Si₀.₅Ge₀.₅(100)-(2×1), with one Cl on each dimer atom", "note": "3d5/2 of Xe (which has no bond to the surface); counted from free XeF2's Xe bonded to 2 F; its sort is unchecked against measurements", "r²SCAN": -4.24, "HSE06": -4.46, "PBEsol": -4.15}, {"member": "Si₀.₅Ge₀.₅(100)-(2×1), with one H on each dimer atom", "note": "3d5/2 of Xe (which has no bond to the surface); counted from free XeF2's Xe bonded to 2 F; its sort is unchecked against measurements", "r²SCAN": -4.56, "HSE06": -4.79, "PBEsol": -4.45}, {"member": "Si₀.₅Ge₀.₅(100), with OH on each dimer's Si and H on its Ge, on alternate sides of the row", "note": "3d5/2 of Xe (which has no bond to the surface); counted from free XeF2's Xe bonded to 2 F; its sort is unchecked against measurements", "r²SCAN": -4.27, "HSE06": -4.49, "PBEsol": -4.16}], "agreement": {"margin": 0.1, "all methods": {"on_each_member's_sign": {"agree": 4, "disagree": 0}, "on_each_pair's_order": {"agree": 4, "disagree": 0, "too_close_to_tell": 2}}, "HSE06 against r²SCAN": {"on_each_member's_sign": {"agree": 4, "disagree": 0}, "on_each_pair's_order": {"agree": 4, "disagree": 0, "too_close_to_tell": 2}, "mean_difference": -0.223, "mean_absolute_difference_as_percent_of_the_mean_size": 5.1, "mean_absolute_difference_in_changes_between_members_as_percent_of_their_mean_size": 2.9}, "PBEsol against r²SCAN": {"on_each_member's_sign": {"agree": 4, "disagree": 0}, "on_each_pair's_order": {"agree": 4, "disagree": 0, "too_close_to_tell": 2}, "mean_difference": 0.0825, "mean_absolute_difference_as_percent_of_the_mean_size": 1.9, "mean_absolute_difference_in_changes_between_members_as_percent_of_their_mean_size": 27.9}}}, {"quantity": "shift from the substrate's own line, of a surface atom that the species has changed, in eV", "methods_and_checks": ["Plane-wave PAW DFT in VASP 6.6.1, as the difference of total energies with and without a core hole, corrected on a surface for the hole's periodic images. Each functional takes the same structure, which r²SCAN+rVV10 in our DFT code relaxed, mostly from a learned potential's proposal. Each element's binding energies are tied to one measured line, so the functionals' agreement on their size shows little, and it's their changes between members that test them. The runs have a frozen core, and on our test molecules r²SCAN's 2p shifts of Al, Si, P and S were on average 6 to 7% larger than all-electron PySCF's, by up to 0.6 eV, and some metals' were off by as large a share or more. A small shift whose initial- and final-state parts nearly cancel can be off by a larger one. A member with unlike atoms of an element gives the sort that its note names. Unless the quantity names an element, that atom can be of another element from one member to the next, as the one that binds comes first. Outside metals each face has its own zero, its vacuum level, so a change of binding energy between faces includes that of their potentials, and spectra wouldn't show it as it stands. Members can differ in their site and coverage, and their own records have the known errors."], "members": [{"member": "bare Si₀.₅Ge₀.₅(100), with buckled dimers (p(2×2))", "note": "2p3/2 of surface Si bonded to Si and 2 Ge, and to F of the species; its sort is unchecked against measurements", "r²SCAN": 0.77, "HSE06": 0.78, "PBEsol": 0.7}, {"member": "Si₀.₅Ge₀.₅(100)-(2×1), with one Cl on each dimer atom", "note": "2p3/2 of surface Si bonded to Cl, Si and Ge, and to 2 F of the species; its sort is unchecked against measurements", "r²SCAN": 2.37, "HSE06": 2.37, "PBEsol": 2.11}, {"member": "Si₀.₅Ge₀.₅(100)-(2×1), with one H on each dimer atom", "note": "3d5/2 of surface Ge bonded to H and 2 Si, and to F of the species; its sort is unchecked against measurements", "r²SCAN": 1.04, "HSE06": 1.06, "PBEsol": 0.94}, {"member": "Si₀.₅Ge₀.₅(100), with OH on each dimer's Si and H on its Ge, on alternate sides of the row", "note": "2p3/2 of surface Si bonded to O, Si and Ge, and to F of the species; its sort is unchecked against measurements", "r²SCAN": 1.9, "HSE06": 1.89, "PBEsol": 1.69}], "agreement": {"margin": 0.1, "all methods": {"on_each_member's_sign": {"agree": 4, "disagree": 0}, "on_each_pair's_order": {"agree": 6, "disagree": 0}}, "HSE06 against r²SCAN": {"on_each_member's_sign": {"agree": 4, "disagree": 0}, "on_each_pair's_order": {"agree": 6, "disagree": 0}, "mean_difference": 0.005, "mean_absolute_difference_as_percent_of_the_mean_size": 0.7, "mean_absolute_difference_in_changes_between_members_as_percent_of_their_mean_size": 1.8}, "PBEsol against r²SCAN": {"on_each_member's_sign": {"agree": 4, "disagree": 0}, "on_each_pair's_order": {"agree": 6, "disagree": 0}, "mean_difference": -0.16, "mean_absolute_difference_as_percent_of_the_mean_size": 10.5, "mean_absolute_difference_in_changes_between_members_as_percent_of_their_mean_size": 12.0}}}]}